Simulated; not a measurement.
{"formula": "BaIrZn2Ga", "space_group": "P4/mmm", "property": "relaxed structure and formation energy", "method": {"name": "r²SCAN", "program": "dft", "known_error": "On alloys and other crystals with few anions or none in our tests, it missed measured formation enthalpies by 0.05 eV per atom and volumes by 1.5% on average. Its competing phases and elements may have used one too. Put on one zero, their energies agreed within 0.13 meV per atom in nine of ten, but about one magnetic run in fifty ended in another state."}, "notes": ["A learned potential took the relaxation's first steps, and DFT finished it. No distortion of lower symmetry was looked for, except any that an order of spins or orbitals brings, so the crystal may be unstable against one.", "The values with spin–orbit coupling rest on a further run, with no atom moved. All the others leave it out.", "The hull is built from a list of measured and predicted phases of these elements, in the same method. Most of those were relaxed by a learned potential and then loosely by DFT, which in a few left the potential's cell as it was.", "In our tests the cohesive energies of 22 transition metals missed by 0.4 eV per atom on average, and a compound carries its elements' errors in proportion.", "The states at the Fermi level are averaged over about 0.1 eV.", "The formation energy is relative to bcc Ba, fcc Ir, hcp Zn and α-Ga.", "Our list of phases has no other structure of this formula, so none was compared."], "structure": {"cell": {"a": 4.909, "c": 4.767}, "sites": [["Ba", "1a", 0, 0, 0], ["Ir", "1d", 0.5, 0.5, 0.5], ["Zn", "2e", 0, 0.5, 0.5], ["Ga", "1c", 0.5, 0.5, 0]], "relaxed_in": "r²SCAN", "before_relaxation": {"source": "a calculated one from the Open Quantum Materials Database", "space_group": "P4/mmm", "cell": {"a": 4.961, "c": 4.817}, "sites": [["Ba", "1a", 0, 0, 0], ["Ir", "1d", 0.5, 0.5, 0.5], ["Zn", "2e", 0, 0.5, 0.5], ["Ga", "1c", 0.5, 0.5, 0]]}}, "values": {"formation_energy_eV_per_atom": -0.519, "energy_above_hull_meV_per_atom": 0, "cohesive_energy_eV_per_atom": 3.51, "band_gap_eV": 0.0, "states_at_fermi_level_per_eV_per_atom": 0.28, "unenhanced_sommerfeld_coefficient_mJ_per_K2_per_mol_of_atoms": 0.66, "density_g_per_cm3": 7.66, "volume_Å3_per_atom": 22.97, "magnetic_order": "none", "formation_energy_with_spin_orbit_eV_per_atom": -0.517, "band_gap_with_spin_orbit_eV": 0.0, "states_at_fermi_level_with_spin_orbit_per_eV_per_atom": 0.26, "dimensions_of_bonding": 3, "is_polar": false, "nearest_neighbours_Å": {"Ir–Ga": 2.38, "Ir–Zn": 2.45, "Ba–Zn": 3.42}, "neighbours": {"Ba": "8 Zn at 3.42 Å and 4 Ga at 3.47 Å [cuboctahedron]", "Ir": "2 Ga at 2.38 Å and 4 Zn at 2.45 Å", "Zn": "2 Ir at 2.45 Å (180° apart), 4 Ba at 3.42 Å and 4 Ga at 3.42 Å", "Ga": "2 Ir at 2.38 Å (180° apart), 8 Zn at 3.42 Å and 4 Ba at 3.47 Å"}, "shortest_distances_of_other_pairs_Å": {"Zn–Zn": 3.47}, "lowest_mixture_of_other_formulas": [{"formula": "BaIrZn3", "space_group": "Imma", "share_of_atoms": 0.5, "formation_energy_eV_per_atom": -0.393, "structure_is_from": "OQMD"}, {"formula": "BaIrZnGa2", "space_group": "P4/mmm", "share_of_atoms": 0.5, "formation_energy_eV_per_atom": -0.557, "structure_is_from": "OQMD"}], "energy_above_that_mixture_meV_per_atom": -44}, "notes_on_the_results": {"notes": ["The relaxed crystal is itself among the listed phases, one from Alexandria.", "No lower state came from starting with parallel spins.", "It has no gap, as the valence and conduction bands overlap, by at least 0.59 eV.", "With spin–orbit coupling it has no gap, as the valence and conduction bands overlap by at least 0.58 eV. Without it there is none, as they overlap by at least 0.59 eV. The two overlaps come from different k-points, so a change in them needn't all be the coupling's."]}, "run_times": {"relaxation_and_ground_state": ["The learned potential PET-MAD, first guess at the structure, which DFT may not use (5 atoms): 11 s on 4 vCPUs (AMD EPYC).", "r²SCAN single point, 5 runs (5 atoms): from 7 s (250 k-points, light settings) to 16 s (250 k-points, spin-polarised, light settings) on 4 vCPUs (AMD EPYC), summing to 51 s.", "r²SCAN relaxation (5 atoms, 320 k-points, 5 steps): 20 s on 4 vCPUs (AMD EPYC).", "r²SCAN single point with band energies, 3 runs (5 atoms, 392 k-points): from 10 s (bands at 21 k-points) to 21 s (bands at 193 k-points) on 4 vCPUs (AMD EPYC), summing to 42 s.", "r²SCAN single point with band energies (5 atoms, 392 k-points, bands at 582 k-points): 11 s on 16 vCPUs (AMD EPYC).", "r²SCAN single point with density of states (5 atoms, 250 k-points, 2,000-point k-mesh for the density of states): 15 s on 4 vCPUs (AMD EPYC).", "r²SCAN+SOC single point with density of states (5 atoms, 250 k-points, 2,000-point k-mesh for the density of states): 21 s on 16 vCPUs (AMD EPYC).", "r²SCAN+SOC single point with band energies (5 atoms, 250 k-points, bands at 12 k-points): 22 s on 4 vCPUs (AMD EPYC).", "Together these used 19 vCPU-minutes."]}}